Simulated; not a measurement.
{"formula": "RbCu4P2", "space_group": "R-3m", "property": "optical response and colour of a metal", "method": {"name": "r²SCAN", "program": "dft", "known_error": "In our tests on 21 metals, its reflectance near 633 nm missed the measured one by 4 percentage points in the median, but by 19 to 28 in copper, TiN and AuAl₂, and in an earlier test by 38 in VN."}, "notes": ["The spectrum is that of independent particles, without local fields or spin–orbit coupling. The free electrons' damping isn't calculated, but taken as 0.1 eV. The transitions between bands are smeared by 0.1 eV, and their lifetimes, which would smooth peaks and dips, are left out.", "A reflectance is a flat surface's at normal incidence, and the colour is that of its mirror reflection in daylight. They and ε are means over polarisations. The film is free-standing and has that mean ε, and the sunlight is AM1.5G. The sphere is far smaller than the wavelength, and a value for a range is a mean over photon energy.", "r²SCAN puts the filled d bands of Cu too high, so any transitions from them begin too low, in a true metal by some tenths of an eV.", "The lowest plasmon is taken as the first energy at which ε₁ rises through zero with an ε₂ under 2, or under 5 if that zero is sharp. The strongest peak of energy loss can lie far higher."], "values": {"unscreened_plasma_energy_of_free_electrons_eV": 3.99, "least_unscreened_plasma_energy_over_polarisations_eV": 0.22, "polarisation_of_plasmon_and_onset": "across c", "lowest_plasmon_eV": 1.43, "interband_onset_eV": null, "width_of_clear_window_above_plasmon_eV": 0.0, "reflectance_percent": {"450 nm": 41, "550 nm": 40, "633 nm": 34, "650 nm": 34}, "permittivity_at_633_nm": {"ε1": 9.2, "ε2": 6.7}, "interband_ε2": {"0.5 eV": 8.2, "0.75 eV": 5.9, "1 eV": 2.6, "1.25 eV": 1.1, "1.5 eV": 0.97, "2 eV": 6.7, "3 eV": 10, "5 eV": 6.1}, "colour_CIELAB": {"L*": 68, "a*": -2, "b*": -3, "C*": 4}, "sunlight_absorbed_by_an_opaque_piece_percent": 57, "daylight_through_a_10_nm_film_percent": 40, "width_of_hyperbolic_range_eV": 1.07, "absorption_of_a_small_sphere_in_water_um2_per_um3": {"400 to 700 nm": 13, "700 to 1350 nm": 11}, "mean_interband_ε2_from_800_to_2500_nm": 3.6}, "structure": {"cell": {"a": 3.964, "c": 26.593}, "sites": [["Rb", "3a", 0, 0, 0], ["Cu", "6c", 0, 0, 0.1452], ["Cu", "6c", 0, 0, 0.4404], ["P", "6c", 0, 0, 0.2349]], "relaxed_in": "r²SCAN", "starting_structure": "a calculated one from the Alexandria database"}, "ground_state": {"method": "r²SCAN", "program": "dft", "energy_above_hull_meV_per_atom": 3, "magnetic_order": "none"}, "notes_on_the_results": {"notes": ["The free electrons' plasma energy is 3.99 eV (4.9 across c and 0.2 along c). The plasmon is given for light polarised across c, where the crystal conducts best. With the transitions between bands, the lowest plasmon lies at 1.43 eV, where that polarisation's ε₁ rises through zero and ε₂, with the free electrons' part, is 1.9. By axis, the lowest plasmons are: 1.43 eV across c and none under 8 eV (a zero at 6.10 eV is too damped) along c.", "Up to 8 eV, the mean ε₂ of the transitions between bands has local peaks of 12 at 2.8 eV and 8.3 at 4.7 eV. For light polarised across c, the ε₂ of the transitions between bands is already over 1 at 0.3 eV, the lowest energy that is looked at, so no onset is given. It is over 1 at the plasmon, so no clear window, in which it would stay under 1, opens there.", "At 633 nm, depending on the polarisation, it reflects 35% across c and 32% along c, a contrast of 3 points.", "Between 0.5 and 5 eV, a small sphere of it in water absorbs with its most prominent peak at 1.32 eV, where its cross-section for each volume is 50 μm² per μm³ and ε is −3.5 + 1.9i for the polarisation that absorbs most. The sphere's plasmon needs ε₁ near −3.5 and a small ε₂.", "From 0.3 eV, the lowest energy that is looked at, to 1.37 eV the crystal is hyperbolic: ε₁ is negative for one polarisation and positive for another, and in both larger in size than ε₂. The loss matters least at 1.13 eV, where ε is −11 + 3.1i across c and 7.6 + 2.1i along c. Its upper end is set by the negative ε₁, and just beyond it ε is −1.6 + 1.8i across c."]}, "run_times": {"this_property": ["r²SCAN single point with independent-particle optics (7 atoms, 578 k-points, 289-point k-mesh for the optics, 85 bands, k·p interpolation between the k-points): 38 s on 4 vCPUs (Intel Xeon)."]}}